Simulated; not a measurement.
{"formula": "RhPtGa3", "space_group": "Immm", "property": "Bader charges", "method": {"name": "r²SCAN, with Bader's analysis of the density", "program": "our DFT code", "known_error": "In our tests on over 100 crystals, our DFT code's and VASP's mean charges of an element differed by 0.01 e in the median, and by about 0.3 e at most, in perchlorates, where our DFT code's match a calculation with all the electrons."}, "notes": ["A Bader charge is not an oxidation state: in a salt it's usually smaller, and in an alloy it also counts how the atoms share the space.", "Our own script averages the atoms' charges, and gives any maximum of the density on a bond between two like atoms of a non-metal or metalloid to those atoms.", "Electrons between the atoms, as in an electride, count as an atom's unless the density has a maximum there.", "The values leave out spin–orbit coupling."], "values": {"mean_charges_e": {"Rh": -0.86, "Pt": -1.0, "Ga": 0.62}, "mean_basin_volumes_Å3": {"Rh": 18.1, "Pt": 21.2, "Ga": 13.0}}, "structure": {"cell": {"a": 3.79, "b": 7.129, "c": 11.598}, "sites": [["Rh", "4i", 0, 0, 0.2273], ["Pt", "4g", 0, 0.1934, 0], ["Ga", "4j", 0.5, 0, 0.3812], ["Ga", "8l", 0, 0.2899, 0.3538]], "relaxed_in": "r²SCAN", "starting_structure": "a calculated one from the Alexandria database"}, "ground_state": {"method": "r²SCAN", "program": "our DFT code", "energy_above_hull_meV_per_atom": 88, "magnetic_order": "none"}, "run_times": {"this_property": ["Our DFT code, r²SCAN single point with Bader charges (10 atoms, 540 k-points): 37 s on 4 vCPUs (AMD EPYC)."]}}